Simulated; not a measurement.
{"formula": "CsOH·3H2O", "space_group": "P2_1/c", "property": "point defect", "of": {"defect": "K on Cs's site"}, "method": {"name": "r²SCAN+rVV10 supercell at one k-point, searched from several starting structures in PBEsol, corrected for its size, and set against HSE06's band edges", "program": "VASP 6.6.1, with our DFT code for the band edges and the permittivity, and pydefect 0.10.1 for the correction", "known_error": "This sort of defect wasn't checked systematically, but donors' levels deeper than 0.1 eV were 0.4 eV from measured ones on average, and anion vacancies' 0.6 eV, and localised holes were up to 0.8 eV too deep; formation energies were 0.5 eV off for Schottky and Frenkel pairs, nearly all in halides, and a like calculation of neutral oxygen vacancies was 0.8 eV off."}, "notes": ["Charges from +2 to −2 were calculated, in a supercell of 96 atoms whose images lie 10.4 Å apart. There, at one mean-value k-point, away from Γ, VASP relaxed 15 defect structures with PBEsol, and then, with r²SCAN+rVV10, the best at each charge that the defect held. A relaxation stops, often at its first step in the second functional, once it is predicted to gain under 4 meV more in the first or 8 meV in the second, and that gain is counted. One that runs out of steps may have up to 50 meV left. The size correction (after Kumagai and Oba) uses a static permittivity of 6.7 to 7.7 by axis.", "The remaining notes are on the crystal's structure and ground state.", "The gap in r²SCAN+rVV10 is typically 20 to 30% too narrow, by our tests."], "caution": "Some of these results are doubtful; see the notes after them.", "structure": {"cell": {"a": 8.597, "b": 5.923, "c": 12.125, "beta": 127.78}, "sites": [["Cs", "4e", 0.1822, 0.1578, 0.2428], ["O", "4e", 0.002, 0.7067, 0.0973], ["O", "4e", 0.2696, 0.6281, 0.4361], ["O", "4e", 0.3042, 0.5345, 0.111], ["O", "4e", 0.4957, 0.1831, 0.1369], ["H", "4e", 0.1129, 0.1207, 0.4807], ["H", "4e", 0.1152, 0.6448, 0.1048], ["H", "4e", 0.3013, 0.6491, 0.0518], ["H", "4e", 0.3419, 0.5129, 0.5102], ["H", "4e", 0.3532, 0.6577, 0.4073], ["H", "4e", 0.4294, 0.6295, 0.263], ["H", "4e", 0.4235, 0.1724, 0.6268]], "relaxed_in": "r²SCAN+rVV10", "starting_structure": "a measured one from the Crystallography Open Database"}, "values": {"host_band_gap_eV": 6.51, "stable_charges": [1, 0], "transition_levels": [{"charges": "+1/0", "above_valence_band_eV": 1.9, "below_conduction_band_eV": 4.61, "kind": "hole localised at the defect"}], "formation_energy_with_fermi_level_at_valence_band_top_eV": {"+1": -1.63, "0": 0.26, "-1": 7.33}, "formation_energy_with_fermi_level_in_mid_gap_eV": 0.26, "growth_for_these_energies": {"favours_the_defect": "most", "chemical_potentials_from_elements_at_0_K_eV": {"K": -2.67, "Cs": -2.83}, "in_equilibrium_with": ["solid KOH·4H₂O from the Materials Project", "solid KOH·2H₂O from the Materials Project"]}, "unpaired_electrons": {"+1": 1, "0": 0}, "capture_of_a_carrier": {"charge_before": 1, "captures": "electron", "zero_phonon_line_eV": 4.61, "relaxation_energy_eV": 2.12, "mean_phonon_energy_meV": 137, "huang_rhys_factor": null, "classical_barrier_to_nonradiative_capture_eV": 0.73, "emission_peak_if_radiative_eV": 2.49, "emission_width_at_300_K_eV": 1.28}}, "ground_state": {"method": "r²SCAN+rVV10", "program": "our DFT code", "energy_above_hull_meV_per_atom": 0, "magnetic_order": "none"}, "notes_on_the_results": {"notes": ["Aligned by the mean electrostatic potential, HSE06's valence-band top lies 0.78 eV below r²SCAN+rVV10's, and its conduction-band bottom 0.38 eV above r²SCAN+rVV10's, whose gap is 5.35 eV with the supercell's settings. Unless it is said below, a deep level stays put while those edges move, so its depth changes by that edge's shift.", "At the level (+1/0) the hole is localised on a single O (one with 2 Cs, 2 H and 1 K neighbours). Its energy is taken from the orbital that it empties, in the distorted cell with that orbital filled, since r²SCAN would spread it out, and moves with the valence-band top from r²SCAN to HSE06.", "At a charge of 0, it has 8 O at 2.71 to 3.86 Å and 10 H at 2.96 to 3.89 Å, where Cs had 11 O at 3.05 to 3.71 Å and 18 H at 3.14 to 3.71 Å (of which 3 O are now 3.87 to 4.15 Å away and 8 H are now 3.58 to 3.99 Å away), and lies 0.5 Å off the site. At a charge of +1 the defect has the localised hole. 88% of its orbital is on one O. The O's 2 bonds to H, of 1.00 Å, lengthen by between 0.02 and 0.82 Å, its bond to K, of 2.71 Å, lengthens by 0.13 Å, and its 2 bonds to Cs, of 3.53 to 3.73 Å, change by between −0.11 and +0.19 Å. The O moves 0.27 Å relative to those neighbours. A bond breaks between one H and one O, which part from 1.00 to 1.82 Å. A bond forms between one H and one O, which close from 1.68 to 0.97 Å.", "At a charge of +1 the defect can capture an electron from the conduction-band bottom, which frees 4.61 eV. The atoms then move, by 4.0 amu^½ Å in mass-weighted distance, and give 2.12 eV to phonons, so the emission peaks at 2.49 eV. Of that relaxation, 0.54 eV is the correction for the cell's size, mostly for the ions' polarisation beyond it. The motion and its forces are only those within the cell. By the forces that set off that motion, the phonons' mean energy is 137 meV, and so the Huang–Rhys factor is 15. That makes the band 1.27 eV wide at half its height in the cold, and 1.28 eV at 300 K. The two states' parabolas cross 0.73 eV up, which is the classical barrier to capture without light. Any error in HSE06's gap passes into these energies. Stiff modes rule the phonons' mean energy, and far softer ones the atoms' motion, so that Huang–Rhys factor can't be trusted. In our tests in GaN, this method's emission peaks were 0.15 to 0.9 eV too low.", "By this method a hole also traps itself in the perfect crystal, by 1.72 eV, so no more than the rest of its depth binds it to the defect.", "With the Fermi level at the valence-band top, the formation energy is 14.79 eV at a charge of −2. By these runs that charge is never stable, and in a larger cell the defect may not keep it.", "H₂ and O₂ are taken as no richer than at 1000 K and 1 bar, and all else is at 0 K. With the Fermi level less than 1.63 eV above the valence-band top its energy is below zero, so it would form until it had pushed the Fermi level back.", "At a charge of −1, where it isn't stable, the last carriers may be the band's own, which only so small a cell holds near the defect. An electron that might trap itself beside it wasn't sought. Only the nearest neighbours are listed, so longer bonds may be left out. HSE06 often makes so wide a gap too narrow, by a few tenths of an eV or, in the widest, by over 2 eV, so levels may lie further from one edge or both than is given, and one just inside the true gap may be missed. The edges' error also passes into the formation energies of charged states, and of those with a shallow or localised carrier.", "The remaining notes are on the crystal's structure and ground state.", "Its volume ends 6% smaller than in the measured structure from which it began. The calculation leaves out thermal and zero-point expansion."]}, "run_times": {"this_property": ["Our DFT code, r²SCAN single point, 2 runs (48 atoms): 7 s (24 k-points) and 13 s (80 k-points) on 16 vCPUs (AMD EPYC).", "Our DFT code, r²SCAN single point with band energies, 2 runs (48 atoms, 24 k-points): 8 s (bands at 21 k-points) and 16 s (bands at 72 k-points) on 16 vCPUs (AMD EPYC).", "Our DFT code, HSE06 single point with band energies (48 atoms, 12 k-points, bands at 2 k-points): 1.9 min on 16 vCPUs (AMD EPYC).", "Our DFT code, r²SCAN single point with band energies (48 atoms, 48 k-points, bands at 4 k-points): 9 s on 16 vCPUs (AMD EPYC).", "Our DFT code, r²SCAN DFPT Γ-point phonons, permittivity and Born charges with their ground state (48 atoms, 24 k-points, further k-points of its own for the field's response): 74 s on 16 vCPUs (AMD EPYC).", "pydefect, finite-size charge corrections, 22 runs: 2 to 5 s each on 4 vCPUs (AMD EPYC), summing to 66 s.", "Its runs, timed or not, include those on the perfect crystal, and any on an element, but not those behind its hull of competing phases."]}}